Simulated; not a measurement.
{"formula": "Rb2AgVS4", "space_group": "Fddd", "property": "the band gap in LAK, TASK, mTASK or HLE17, semilocal stand-ins for a hybrid", "method": {"name": "a meta-GGA made for gaps, starting from the crystal as relaxed in r²SCAN+rVV10", "program": "VASP 6.6.1", "settings": {"functional": "mTASK"}, "run_in": "mTASK", "in_general": "Each meta-GGA is self-consistent on the ground state's structure and magnetic order, without spin–orbit coupling. Against measured gaps, our mean signed errors for s–p semiconductors and for insulators over 4.5 eV were: TASK +0.1 and −0.5 eV, mTASK +0.4 and +0.5, LAK −0.2 and −2.4, HLE17 −0.3 and −1.7, and r²SCAN −0.6 and −2.5. All were low for oxides with empty d shells, and TASK averaged −0.7 in oxides and fluorides. VASP gives the levels, and our own scripts find the band edges. Any check in GPAW calls Libxc through a wrapper of our own for LAK and HLE17, and makes some of its PAW files afresh."}, "values": {"band_gap_in_mTASK_in_eV": 2.01, "excess_of_the_least_direct_gap_over_the_band_gap_in_mTASK_in_eV": 0.09}, "structure": {"origin_choice": 2, "cell": {"a": 5.784, "b": 13.261, "c": 22.892}, "sites": [["Rb", "16g", 0.125, 0.125, 0.4439], ["Ag", "8a", 0.125, 0.125, 0.125], ["V", "8b", 0.125, 0.125, 0.625], ["S", "32h", 0.0796, 0.2773, 0.9309]], "relaxed_in": "r²SCAN+rVV10", "starting_structure": "a measured one from the Crystallography Open Database"}, "notes_on_the_results": {"notes": ["Band gap in mTASK, by VASP, on the structure that r²SCAN+rVV10 gave: 2.01 eV, indirect, from a point near k = (0.5, 0, 0.03) to Γ. The least direct gap is 2.10 eV, at a point near k = (0.5, 0, 0.03). Here k is in the reciprocal axes of the conventional cell.", "Band gap in r²SCAN+rVV10 itself, by our DFT code in the ground state: 1.57 eV, indirect, from a point near k = (0.49, 0, 0.01) to Γ."]}, "run_times": {"this_calculation": ["VASP, mTASK ground state and band-edge search (16 atoms, 20 k-points): 17 min on 16 vCPUs (AMD EPYC)."]}}